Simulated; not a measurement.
{"formula": "Cu2MoBr6", "space_group": "C2/m", "property": "orbital make-up of the electronic states", "method": {"name": "r²SCAN+U+rVV10 (U = 2.7 eV on Mo), with Löwdin's projections of the states", "program": "our DFT code", "known_error": "In our tests on eleven compounds of Cr to Ni, VASP's U, which acts on other orbitals than our DFT code's, gave the d states 1 to 9 points more of the valence edge, in one made the lowest empty state another band's, and moved the d states' centre up by up to 0.4 eV and the anion's p down by up to 0.6 in the five where those were compared, while another choice of orbitals often changes a share by 10 to 60% of itself."}, "notes": ["Our DFT code projects the states on free atoms' orbitals, made orthogonal by Löwdin's method, and our own script averages over energy, so counts and shares are approximate.", "A shell's centre is the mean energy of the middle 80% of its filled states, over all its element's atoms, and its marks are the means around their 10% and 90% points. Its count includes its share of the bonds, so a formally empty shell has one too.", "Energies are from the Fermi level, and states are counted down to −12 eV, or −17 for Mo 4d and Br 4p. A shell may have gaps between its marks, so its centre is a mean and needn't be a level. Weight in a distant band can pull a mark far out, and the centre too.", "The U lowers the filled states of the shell that it acts on and raises the empty ones, so these figures depend on its size.", "Densities of states are of both spins, and are converged to about 5%, except beside narrow peaks and in dips. Those at the Fermi level are averaged over about 0.1 eV, so beside a steep edge they take in its tail.", "The rest of the states lies in shells that aren't named, such as most elements' outer s, or in no orbital, as between the atoms. Most metals' empty p shells aren't projected on, so their neighbours' counts and shares take in part of that weight.", "These states are calculated without spin–orbit coupling, which would split Br 4p.", "The remaining notes are on the crystal's structure and ground state.", "r²SCAN binds monovalent Cu in halides too weakly against divalent Cu and the metal, by 0.3 to 0.5 eV for each Cu atom in our tests against measurement. So it makes the real CuCl, CuBr and CuI unstable, and halides with less Cu too stable.", "r²SCAN+U+rVV10 can choose the wrong magnetic order, or give one to a crystal that really has none."], "caution": "The crystal's structure or ground state is in some doubt; see the notes after the results.", "structure": {"cell": {"a": 6.501, "b": 11.625, "c": 6.454, "beta": 105.29}, "sites": [["Cu", "4g", 0, 0.127, 0], ["Mo", "2c", 0, 0, 0.5], ["Br", "4i", 0.2718, 0, 0.2651], ["Br", "8j", 0.2109, 0.1613, 0.7562]], "relaxed_in": "r²SCAN+U+rVV10 (U = 2.7 eV on Mo)", "starting_structure": "a calculated one from the Alexandria database"}, "values": {"filled_shells": {"Cu 3d": {"electrons_per_atom": 9.6, "centre_eV": -1.85, "lower_mark_eV": -3.6, "upper_mark_eV": -0.8}, "Mo 4d": {"electrons_per_atom": 4.6, "centre_eV": -3.4, "lower_mark_eV": null, "upper_mark_eV": -1.3}, "Br 4p": {"electrons_per_atom": 5.4, "centre_eV": -3.05, "lower_mark_eV": -4.8, "upper_mark_eV": -1.0}}, "states_at_the_fermi_level_per_eV_per_atom": 0.62, "mean_states_per_eV_per_atom_in_ranges_from_the_fermi_level": {"−1.5 to 0 eV": 1.11, "−0.3 to 0 eV": 0.37, "0 to 0.3 eV": 0.38, "0 to 1.5 eV": 0.075}, "shares_at_the_fermi_level_percent": {"Cu 3d": 55, "Br 4p": 40, "Mo 4d": 1, "the rest": 4}, "states_at_the_fermi_level_per_eV_per_atom_of_its_element": {"Cu 3d": 1.53, "Mo 4d": 0.073, "Br 4p": 0.37}}, "ground_state": {"method": "r²SCAN+U+rVV10", "program": "our DFT code", "energy_above_hull_meV_per_atom": 56, "magnetic_order": "ferrimagnetic", "kind_of_order_is_decided_in_this_method": false}, "notes_on_the_results": {"notes": ["Part of Mo 4d lies far down, among the s bands, which pull its lower mark down to −6.4 eV, so that isn't given as a value.", "Within 1.5 eV of the Fermi level the density of states, per eV and atom and averaged over about 0.1 eV, is highest (1.98) at −1.35 eV. It stays above half of that from −2.53 to −0.63 eV, which reaches beyond those 1.5 eV. Within 1.5 eV of the Fermi level it is lowest (0.000) at +1.20 eV.", "The remaining notes are on the crystal's structure and ground state.", "The crystal's relaxation moved far from the starting structure.", "The crystal's relaxation began in space group C2/c with 18 atoms in the primitive cell, and ended within 0.03 Å of the higher symmetry of space group C2/m.", "The magnetic order is undecided, since the lowest states are too close to rank with confidence.", "The electrons with a U may settle in several states, and this is the lowest that a search found in this cell.", "The crystal comes out as a metal with its U, which suits insulators: a U favours moments, and an order of charges or orbitals that would open a gap can be missed."]}, "run_times": {"this_property": ["Our DFT code, r²SCAN+U+rVV10 single point with density of states (18 atoms, 150 k-points, 704-point k-mesh for the density of states, spin-polarised): 7.8 min on 16 vCPUs (Intel Xeon)."]}}